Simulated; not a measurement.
{"formula": "HfNb2Te2", "space_group": "I4/mmm", "property": "band gap", "method": {"name": "HSE06, without phonons or spin–orbit coupling", "program": "dft", "known_error": "In our tests HSE06 closed several narrow gaps, of up to 0.3 eV, and an optical one of 0.75 eV. A zero can also be false where the real crystal has a lower symmetry."}, "notes": ["The calculation keeps the crystal's symmetry, so it could miss a gap that needs orbitals or charges to order, or atoms to pair."], "values": {"band_gap_eV": 0.0, "band_gap_with_spin_orbit_eV": null}, "structure": {"cell": {"a": 3.54, "c": 18.328}, "sites": [["Hf", "2a", 0, 0, 0], ["Nb", "4e", 0, 0, 0.4104], ["Te", "4e", 0, 0, 0.1647]], "relaxed_in": "r²SCAN+rVV10", "starting_structure": "a calculated one from the Open Quantum Materials Database"}, "ground_state": {"method": "r²SCAN+rVV10", "program": "dft", "energy_above_hull_meV_per_atom": 131, "band_gap_eV": 0.0, "band_gap_with_spin_orbit_eV": 0.0, "magnetic_order": "none"}, "notes_on_the_results": {"notes": ["HSE06 with spin–orbit coupling wasn't run, since so plain a metal would have no gap with it either."]}, "run_times": {"this_property": ["HSE06 single point with band energies (5 atoms, 144 k-points, bands at 8 k-points): 14 s on 16 vCPUs (AMD EPYC).", "HSE06 single point (5 atoms, 144 k-points): 11 s on 16 vCPUs (AMD EPYC).", "Together these used 6.7 vCPU-minutes."]}}